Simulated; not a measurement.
{"formula": "BaCaPtGa", "space_group": "Amm2", "property": "electric field gradients and quadrupole couplings", "method": {"name": "r²SCAN", "program": "dft", "known_error": "These runs use's own PAW data, which differ from the ground state's."}, "notes": ["The gradients are for atoms at rest. Vzz is the tensor's principal value of largest size. A coupling is the size of eQVzz/h, for the isotope's tabulated quadrupole moment Q (Stone, IAEA, INDC(NDS)-0833, 2021).", "Spin–orbit coupling is left out, which can move the gradients at and beside Pt. In our tests it moved some heavy elements' by next to nothing, and Bi's in Bi₂Se₃ by over half.", "We haven't compared a gradient at Pt with measurement, so the known error doesn't cover it."], "caution": "Some of these results are doubtful; see the notes after them.", "structure": {"cell": {"a": 4.423, "b": 4.437, "c": 12.281}, "sites": [["Ba", "2a", 0, 0, 0], ["Ca", "2b", 0.5, 0, 0.2703], ["Pt", "2b", 0.5, 0, 0.6159], ["Ga", "2a", 0, 0, 0.7121]], "relaxed_in": "r²SCAN", "starting_structure": "a calculated one from the Alexandria database"}, "values": {"sites": {"Ba": {"Vzz_1e21_V_per_m2": 5.61, "asymmetry": 0.42, "isotope": "137Ba", "quadrupole_coupling_size_MHz": 32.0, "highest_NQR_line_MHz": 16.5}, "Ca": {"Vzz_1e21_V_per_m2": -2.91, "asymmetry": 0.84, "isotope": "43Ca", "quadrupole_coupling_size_MHz": 2.87, "highest_NQR_line_MHz": 0.569}, "Pt": {"Vzz_1e21_V_per_m2": 26.5, "asymmetry": 0.64, "Vzz_axis": "along b"}, "Ga": {"Vzz_1e21_V_per_m2": 7.38, "asymmetry": 0.75, "isotope": "69Ga", "quadrupole_coupling_size_MHz": 30.5, "highest_NQR_line_MHz": 16.6}}}, "ground_state": {"method": "r²SCAN", "program": "dft", "energy_above_hull_meV_per_atom": 86, "magnetic_order": "none"}, "notes_on_the_results": {"notes": ["By Löwdin's projections in the DFT code, Pt's d orbitals hold 9.12 electrons, and dxy + dx²−y² − (dxz + dyz)/2 − dz² is −0.08, with z along the axis of Vzz. These counts move charge from anions to cations, so they compare only between sites with like neighbours, and to about 0.03 electron. A positive imbalance makes Vzz more positive, but uneven p orbitals, which aren't counted, often outweigh it.", "The gradient at Pt is what is left of large parts that cancel.", "At Ba, Ca and Ga, a coarser mesh of k-points may change the gradient by up to a quarter, or by 0.04 × 10²¹ V/m² where it is small.", "Where the asymmetry is near 1, Vzz's sign and axis say little."]}, "run_times": {"this_property": ["r²SCAN single point with electric field gradients (4 atoms, 8,262 k-points): 2.6 min on 4 vCPUs (Intel Xeon).", "r²SCAN single point with electric field gradients on a coarser k-mesh as a check (4 atoms, 3,600 k-points): 2.4 min on 4 vCPUs (Intel Xeon).", "r²SCAN single point (4 atoms, 1,760 k-points): 49 s on 4 vCPUs (AMD EPYC).", "Together these used 23 vCPU-minutes."]}}